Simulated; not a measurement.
{"material": "CoSi₂ on AlN(10-10)", "family": "contacts to nitride semiconductors", "design": {"semiconductor": "AlN", "face": "(10-10)", "contact": "CoSi2"}, "name": "CoSi₂ on AlN(10-10)", "semiconductor": "AlN", "semiconductor_face": "(10-10)", "contact": "CoSi2", "contact_structure": "fluorite type", "contact_space_group": "Fm-3m", "spin": "none, so any magnetic order is left out", "terminating_element": null, "segregated_element": null, "method": "Periodic cells of alternating semiconductor and contact, each with two interfaces and its own orientation of the contact, which takes the strain. The learned potential PET-MAD chose each cell's endings and arrangement. Our DFT code then relaxed all but the semiconductor's middle in r²SCAN (PAW, 480 eV). A barrier joins r²SCAN's Fermi level to the bulk's HSE06 band edges through the electrostatic potential in that middle, with spin–orbit coupling in the valence edge. It and the interface energy are means of the cell's two interfaces. The interface energy is against the bulk semiconductor and the strained contact, whose strain energy is the learned potential's, at the chemical potentials given, which are in the middle of any range that is left free, and against the pure element for any added atoms. That with no reservoir has each cell at the potentials that favour it least, of those that the two crystals allow. A relaxation has settled once its forces are under 0.12 eV/Å and the next step promises under 0.03 eV, or once they are under 0.35 eV/Å and two steps have gained under 0.03 eV.", "check_against_measurements": {"summary": "This method failed its comparison with measurements on such contacts. Against published electron barriers of 13 contacts on GaN and AlN, it was 1.16 eV off (root mean square), though studies of n-type and p-type layers differ by more than that among themselves. Within one study, the difference between two contacts was 1.00 eV off, which is worse than the 0.42 eV of predicting none. AlGaN₂, BN, most compounds and interface energies are unchecked. That comparison came before the search was made to favour stoichiometric faces, and a rerun of most of its cases was still worse than predicting none. The calculated gaps of GaN and AlN are 3.15 and 5.61 eV, against a measured 3.43 (Liu et al., MRS Proceedings) and 6.02 (Physical Review B 82, 075208, 2010). So these values are this method's, and aren't known to be a real contact's.", "properties": {}}, "notes": ["with one cell, the barrier is that of the arrangement found, and another search could give a different one", "every interface is clean and at 0 K; the search lets the outer 3 to 4 Å of each crystal mix, which for a reactive metal can take up most or all of the contact, as that may be only 11 Å thick", "the search is short and can miss the lowest arrangement, and the barriers have no image lowering or band bending", "the k-mesh is shifted to leave out the zone's centre, so states at a band's very edge aren't sampled; a negative barrier means that the Fermi level lies in the band, and its size is rough", "VASP supplied the band edges' small steps from the k-mesh to the true extrema, and the spin–orbit shift", "in choosing the cells, any more or less N than a stoichiometric face has was priced at whichever end of the semiconductor's range of chemical potentials favours it least"], "electron_barrier_eV": 2.59, "hole_barrier_eV": 3.02, "hse06_band_gap_eV": 5.61, "interface_energy_J_per_m2": 2.04, "interface_energy_with_no_reservoir_J_per_m2": 2.04, "values_are": "means over the cells", "cells_without_a_result": 0, "barrier_standard_error_eV": 0.27, "barrier_standard_error_is": "from the 0.27 eV by which such a contact's cells usually scatter", "chemical_potentials_against_the_elements_eV": {"Al": -1.63, "N": -1.63, "Co": -0.62, "Si": -0.31}, "cells": [{"contact_face": "(111)", "contact_strains_percent": [5.9, -4.6], "area_angstrom2": 61.8, "formula": "Al72Co25N72Si50", "electron_barrier_eV": 2.59, "hole_barrier_eV": 3.02, "interface_energy_J_per_m2": 2.04, "k_mesh": [4, 4, 1], "largest_force_eV_per_angstrom": 0.092, "relaxation_settled": true, "thickest_mixed_layer_angstrom": 0.0, "contact_atoms": 75, "contact_atoms_over_3.6_angstrom_from_the_semiconductors": 55, "structure_from_the_learned_potential": {"lattice_angstrom": [[-6.212, 0.0, 0.0], [-3.106, -9.947, 0.0], [0.374, -0.488, 39.959]], "species": ["Si", "Si", "Si", "Si", "Si", "Si", "Si", "Si", "Si", "Si", "Co", "Co", "Co", "Co", "Co", "Si", "Si", "Si", "Si", "Si", "Al", "N", "N", "Al", "N", "N", "Al", "Al", "Al", "N", "N", "Al", "Al", "Al", "N", "N", "N", "N", "N", "N", "Al", "Al", "Al", "Al", "N", "N", "N", "N", "Al", "Al", "Al", "Al", "Al", "N", "Al", "N", "Al", "N", "Al", "N", "Al", "N", "Al", "N", "Al", "N", "Al", "N", "Al", "N", "Al", "N", "Al", "N", "Al", "N", "Al", "N", "Al", "N", "Al", "N", "Al", "N", "Al", "N", "Al", "N", "Al", "N", "Al", "N", "Al", "N", "Al", "N", "Al", "N", "Al", "N", "Al", "N", "Al", "N", "Al", "N", "Al", "N", "Al", "N", "Al", "N", "Al", "N", "Al", "N", "Al", "N", "Al", "N", "Al", "N", "Al", "N", "Al", "N", "Al", "N", "Al", "N", "Al", "N", "Al", "Al", "Al", "Al", "N", "N", "N", "N", "Al", "Al", "Al", "Al", "N", "N", "N", "N", "N", "N", "Al", "Al", "Al", "N", "N", "Al", "Al", "Al", "N", "N", "Al", "N", "N", "Al", "Si", "Si", "Si", "Si", "Si", "Co", "Co", "Co", "Co", "Co", "Si", "Si", "Si", "Si", "Si", "Si", "Si", "Si", "Si", "Si", "Co", "Co", "Co", "Co", "Co", "Si", "Si", "Si", "Si", "Si", "Si", "Si", "Si", "Si", "Si", "Co", "Co", "Co", "Co", "Co", "Si", "Si", "Si", "Si", "Si", "Si", "Si", "Si", "Si", "Si", "Co", "Co", "Co", "Co", "Co"], "cartesian_positions_angstrom": [[-6.84, -5.974, -16.186], [-3.736, -8.052, -16.178], [-6.73, -2.046, -16.17], [-3.655, 0.014, -16.098], [-3.653, -4.099, -16.081], [-1.487, -3.808, -14.679], [-1.515, -0.32, -14.67], [-7.883, -7.936, -14.644], [-4.82, -6.09, -14.6], [-4.557, -2.037, -14.512], [-4.054, -8.204, -13.914], [-7.142, -5.854, -13.911], [-6.549, -9.65, -13.738], [-3.437, -4.372, -13.72], [-6.64, -2.04, -13.527], [-8.755, -9.887, -13.443], [-5.665, -4.104, -13.362], [-2.926, -6.522, -12.982], [-2.693, -2.171, -12.969], [-6.043, -7.589, -12.904], [-3.165, 0.036, -11.28], [-6.251, -1.894, -11.261], [-3.087, -1.897, -11.237], [-3.15, -4.806, -11.215], [-6.158, -6.942, -11.212], [-3.05, -6.76, -11.205], [-6.243, -5.011, -11.181], [-6.238, -0.04, -11.11], [-4.708, -2.482, -10.376], [-4.692, -9.349, -10.332], [-1.562, -4.369, -10.318], [-1.524, -2.48, -10.31], [-4.594, -7.466, -10.304], [-7.753, -7.466, -10.297], [-7.782, -9.344, -10.284], [-4.7, -4.373, -10.283], [-4.663, -1.895, -8.567], [-7.754, -6.86, -8.534], [-1.557, -1.89, -8.533], [-4.643, -6.867, -8.535], [-1.568, 0.004, -8.506], [-7.773, -4.962, -8.502], [-4.659, -0.002, -8.491], [-4.664, -4.964, -8.489], [-3.114, -9.351, -7.628], [-3.109, -4.375, -7.622], [-6.22, -4.376, -7.62], [-6.215, -9.348, -7.62], [-3.115, -2.478, -7.629], [-6.211, -2.477, -7.626], [-6.203, -7.452, -7.618], [-3.096, -7.453, -7.612], [-3.105, -4.959, -5.817], [-3.104, -6.858, -5.836], [-6.213, -4.96, -5.818], [-6.21, -6.859, -5.839], [-3.107, -9.936, -5.82], [-6.211, -1.886, -5.842], [-6.212, -9.936, -5.817], [-3.108, -1.887, -5.843], [-4.659, -7.446, -4.931], [-4.659, -9.345, -4.931], [-7.765, -7.446, -4.931], [-7.765, -9.345, -4.931], [-1.553, -2.472, -4.931], [-1.553, -4.371, -4.931], [-4.659, -2.472, -4.931], [-4.659, -4.371, -4.931], [-1.553, -4.959, -3.138], [-7.765, -6.858, -3.138], [-4.659, -4.959, -3.138], [-4.659, -6.858, -3.138], [-7.765, -9.932, -3.138], [-4.659, -1.885, -3.138], [-4.659, -9.932, -3.138], [-1.553, -1.885, -3.138], [-3.106, -7.446, -2.242], [-3.106, -9.345, -2.242], [-6.212, -7.446, -2.242], [-6.212, -9.345, -2.242], [-6.212, -2.472, -2.242], [-6.212, -4.371, -2.242], [-3.106, -2.472, -2.242], [-3.106, -4.371, -2.242], [-6.212, -4.959, -0.448], [-6.212, -6.858, -0.448], [-3.106, -4.959, -0.448], [-3.106, -6.858, -0.448], [-6.212, -9.932, -0.448], [-3.106, -1.885, -0.448], [-3.106, -9.932, -0.448], [-6.212, -1.885, -0.448], [-7.765, -7.446, 0.448], [-7.765, -9.345, 0.448], [-4.659, -7.446, 0.448], [-4.659, -9.345, 0.448], [-4.659, -2.472, 0.448], [-4.659, -4.371, 0.448], [-1.553, -2.472, 0.448], [-1.553, -4.371, 0.448], [-4.659, -4.959, 2.242], [-4.659, -6.858, 2.242], [-1.553, -4.959, 2.242], [-7.765, -6.858, 2.242], [-4.659, -9.932, 2.242], [-1.553, -1.885, 2.242], [-7.765, -9.932, 2.242], [-4.659, -1.885, 2.242], [-6.212, -7.446, 3.138], [-6.212, -9.345, 3.138], [-3.106, -7.446, 3.138], [-3.106, -9.345, 3.138], [-3.106, -2.472, 3.138], [-3.106, -4.371, 3.138], [-6.212, -2.472, 3.138], [-6.212, -4.371, 3.138], [-3.106, -4.959, 4.931], [-3.106, -6.858, 4.931], [-6.212, -4.959, 4.931], [-6.212, -6.858, 4.931], [-3.106, -9.932, 4.931], [-6.212, -1.885, 4.931], [-6.212, -9.932, 4.931], [-3.106, -1.885, 4.931], [-4.659, -7.444, 5.817], [-4.661, -9.344, 5.836], [-7.763, -7.446, 5.817], [-7.767, -9.345, 5.838], [-1.551, -2.475, 5.82], [-1.555, -4.372, 5.842], [-4.659, -2.475, 5.816], [-4.657, -4.373, 5.843], [-1.562, 0.009, 7.612], [-4.668, 0.01, 7.618], [-7.765, -4.962, 7.626], [-4.65, -4.963, 7.63], [-4.656, -1.887, 7.619], [-7.756, -6.861, 7.62], [-4.655, -6.86, 7.622], [-1.546, -1.888, 7.628], [-3.1, -7.448, 8.489], [-3.105, -2.487, 8.491], [-6.203, -7.446, 8.501], [-6.196, -2.48, 8.504], [-6.222, -9.344, 8.534], [-3.122, -9.351, 8.534], [-6.208, -4.375, 8.533], [-3.101, -4.38, 8.567], [-3.063, -6.857, 10.285], [-3.089, -1.88, 10.283], [-3.117, -0.003, 10.297], [-0.064, -0.004, 10.303], [-6.24, -4.964, 10.311], [-6.203, -6.853, 10.318], [-6.179, -1.887, 10.33], [-3.056, -4.966, 10.377], [-1.527, -2.525, 11.106], [-7.732, -7.495, 11.183], [-4.713, -9.245, 11.205], [-7.819, -9.426, 11.211], [-4.616, -7.29, 11.212], [-4.677, -4.38, 11.239], [-1.514, -4.379, 11.263], [-4.601, -2.446, 11.279], [-4.83, -0.124, 12.902], [-5.069, -4.653, 12.97], [-4.831, -9.0, 12.982], [-2.098, -6.584, 13.37], [-2.108, -2.415, 13.439], [-7.337, -4.519, 13.525], [-4.322, -6.855, 13.717], [-4.314, -2.182, 13.734], [-6.836, -8.327, 13.903], [-0.599, -0.733, 13.92], [-3.205, -4.504, 14.511], [-2.942, -8.57, 14.608], [-2.983, -0.461, 14.634], [-6.246, -2.8, 14.665], [-6.27, -6.288, 14.683], [-4.104, -6.582, 16.083], [-4.108, -2.468, 16.097], [-7.242, -4.523, 16.166], [-7.131, -8.444, 16.18], [-0.922, -0.574, 16.183], [-3.07, -0.508, 16.884], [-3.061, -8.526, 16.887], [-6.212, -6.431, 16.935], [-3.161, -4.53, 16.766], [-6.219, -2.604, 16.925], [-2.147, -6.506, 17.669], [-5.235, -4.511, 17.744], [-2.149, -2.529, 17.656], [-5.199, -0.58, 17.704], [-5.194, -8.457, 17.696], [-3.109, -0.528, 19.186], [-3.109, -8.508, 19.199], [-6.227, -6.488, 19.229], [-3.114, -4.525, 19.128], [-6.229, -2.542, 19.227], [-2.178, -2.544, 19.93], [-5.232, -0.559, 19.994], [-5.243, -8.498, 19.981], [-2.159, -6.493, 19.962], [-5.21, -4.504, 20.028], [-7.381, -8.485, 20.752], [-4.279, -6.514, 20.78], [-7.371, -4.505, 20.727], [-4.272, -2.521, 20.83], [-1.16, -0.557, 20.735], [-2.151, -2.536, 22.217], [-5.241, -0.545, 22.286], [-5.295, -8.537, 22.264], [-8.404, -6.47, 22.257], [-5.236, -4.517, 22.306], [-7.384, -4.451, 23.026], [-4.224, -2.532, 23.19], [-1.17, -0.62, 23.028], [-7.43, -8.472, 23.06], [-4.319, -6.54, 23.087]]}, "structure_relaxed_in_r2scan": {"lattice_angstrom": [[-6.212, 0.0, 0.0], [-3.106, -9.947, 0.0], [0.434, -0.47, 39.961]], "species": ["Si", "Si", "Si", "Si", "Si", "Si", "Si", "Si", "Si", "Si", "Co", "Co", "Co", "Co", "Co", "Si", "Si", "Si", "Si", "Si", "Al", "N", "N", "Al", "N", "N", "Al", "Al", "Al", "N", "N", "Al", "Al", "Al", "N", "N", "N", "N", "N", "N", "Al", "Al", "Al", "Al", "N", "N", "N", "N", "Al", "Al", "Al", "Al", "Al", "N", "Al", "N", "Al", "N", "Al", "N", "Al", "N", "Al", "N", "Al", "N", "Al", "N", "Al", "N", "Al", "N", "Al", "N", "Al", "N", "Al", "N", "Al", "N", "Al", "N", "Al", "N", "Al", "N", "Al", "N", "Al", "N", "Al", "N", "Al", "N", "Al", "N", "Al", "N", "Al", "N", "Al", "N", "Al", "N", "Al", "N", "Al", "N", "Al", "N", "Al", "N", "Al", "N", "Al", "N", "Al", "N", "Al", "N", "Al", "N", "Al", "N", "Al", "N", "Al", "N", "Al", "N", "Al", "N", "Al", "Al", "Al", "Al", "N", "N", "N", "N", "Al", "Al", "Al", "Al", "N", "N", "N", "N", "N", "N", "Al", "Al", "Al", "N", "N", "Al", "Al", "Al", "N", "N", "Al", "N", "N", "Al", "Si", "Si", "Si", "Si", "Si", "Co", "Co", "Co", "Co", "Co", "Si", "Si", "Si", "Si", "Si", "Si", "Si", "Si", "Si", "Si", "Co", "Co", "Co", "Co", "Co", "Si", "Si", "Si", "Si", "Si", "Si", "Si", "Si", "Si", "Si", "Co", "Co", "Co", "Co", "Co", "Si", "Si", "Si", "Si", "Si", "Si", "Si", "Si", "Si", "Si", "Co", "Co", "Co", "Co", "Co"], "cartesian_positions_angstrom": [[-6.861, -5.988, -16.168], [-3.762, -8.091, -16.161], [-6.774, -2.062, -16.143], [-3.694, -0.007, -16.1], [-3.692, -4.107, -16.079], [-1.537, -3.837, -14.68], [-1.546, -0.3, -14.695], [-7.897, -7.942, -14.632], [-4.828, -6.104, -14.598], [-4.571, -2.036, -14.524], [-4.055, -8.211, -13.884], [-7.138, -5.867, -13.876], [-6.587, -9.701, -13.75], [-3.49, -4.354, -13.719], [-6.694, -2.052, -13.668], [-8.797, -9.894, -13.453], [-5.703, -4.111, -13.386], [-2.954, -6.499, -12.998], [-2.741, -2.148, -12.979], [-6.065, -7.633, -12.924], [-3.157, 0.046, -11.287], [-6.229, -1.868, -11.212], [-3.071, -1.884, -11.211], [-3.146, -4.788, -11.228], [-6.165, -6.928, -11.226], [-3.056, -6.747, -11.206], [-6.237, -4.993, -11.199], [-6.234, -0.02, -11.13], [-4.698, -2.469, -10.376], [-4.687, -9.335, -10.318], [-1.558, -4.356, -10.308], [-1.505, -2.469, -10.32], [-4.598, -7.455, -10.331], [-7.753, -7.453, -10.32], [-7.777, -9.328, -10.278], [-4.696, -4.36, -10.274], [-4.653, -1.885, -8.546], [-7.753, -6.85, -8.533], [-1.554, -1.882, -8.518], [-4.643, -6.857, -8.536], [-1.564, 0.014, -8.522], [-7.77, -4.952, -8.52], [-4.655, 0.009, -8.509], [-4.659, -4.955, -8.507], [-3.11, -9.343, -7.622], [-3.106, -4.369, -7.615], [-6.216, -4.37, -7.616], [-6.212, -9.341, -7.613], [-3.108, -2.471, -7.634], [-6.206, -2.469, -7.634], [-6.201, -7.445, -7.632], [-3.096, -7.446, -7.626], [-3.105, -4.958, -5.828], [-3.104, -6.857, -5.83], [-6.213, -4.958, -5.829], [-6.21, -6.857, -5.833], [-3.107, -9.934, -5.832], [-6.21, -1.885, -5.831], [-6.211, -9.934, -5.828], [-3.107, -1.885, -5.831], [-4.659, -7.446, -4.931], [-4.659, -9.345, -4.931], [-7.765, -7.446, -4.931], [-7.765, -9.345, -4.931], [-1.553, -2.472, -4.931], [-1.553, -4.371, -4.931], [-4.659, -2.472, -4.931], [-4.659, -4.371, -4.931], [-1.553, -4.959, -3.138], [-7.765, -6.858, -3.138], [-4.659, -4.959, -3.138], [-4.659, -6.858, -3.138], [-7.765, -9.932, -3.138], [-4.659, -1.885, -3.138], [-4.659, -9.932, -3.138], [-1.553, -1.885, -3.138], [-3.106, -7.446, -2.242], [-3.106, -9.345, -2.242], [-6.212, -7.446, -2.242], [-6.212, -9.345, -2.242], [-6.212, -2.472, -2.242], [-6.212, -4.371, -2.242], [-3.106, -2.472, -2.242], [-3.106, -4.371, -2.242], [-6.212, -4.959, -0.448], [-6.212, -6.858, -0.448], [-3.106, -4.959, -0.448], [-3.106, -6.858, -0.448], [-6.212, -9.932, -0.448], [-3.106, -1.885, -0.448], [-3.106, -9.932, -0.448], [-6.212, -1.885, -0.448], [-7.765, -7.446, 0.448], [-7.765, -9.345, 0.448], [-4.659, -7.446, 0.448], [-4.659, -9.345, 0.448], [-4.659, -2.472, 0.448], [-4.659, -4.371, 0.448], [-1.553, -2.472, 0.448], [-1.553, -4.371, 0.448], [-4.659, -4.959, 2.242], [-4.659, -6.858, 2.242], [-1.553, -4.959, 2.242], [-7.765, -6.858, 2.242], [-4.659, -9.932, 2.242], [-1.553, -1.885, 2.242], [-7.765, -9.932, 2.242], [-4.659, -1.885, 2.242], [-6.212, -7.446, 3.138], [-6.212, -9.345, 3.138], [-3.106, -7.446, 3.138], [-3.106, -9.345, 3.138], [-3.106, -2.472, 3.138], [-3.106, -4.371, 3.138], [-6.212, -2.472, 3.138], [-6.212, -4.371, 3.138], [-3.106, -4.959, 4.931], [-3.106, -6.858, 4.931], [-6.212, -4.959, 4.931], [-6.212, -6.858, 4.931], [-3.106, -9.932, 4.931], [-6.212, -1.885, 4.931], [-6.212, -9.932, 4.931], [-3.106, -1.885, 4.931], [-4.66, -7.444, 5.828], [-4.661, -9.344, 5.831], [-7.764, -7.445, 5.829], [-7.767, -9.344, 5.833], [-1.552, -2.473, 5.831], [-1.555, -4.371, 5.831], [-4.66, -2.474, 5.828], [-4.658, -4.372, 5.831], [-1.565, 0.015, 7.626], [-4.671, 0.015, 7.632], [-7.772, -4.956, 7.634], [-4.658, -4.957, 7.634], [-4.661, -1.88, 7.614], [-7.762, -6.857, 7.615], [-4.661, -6.856, 7.614], [-1.551, -1.883, 7.622], [-3.108, -7.441, 8.507], [-3.111, -2.476, 8.509], [-6.208, -7.438, 8.52], [-6.202, -2.472, 8.523], [-6.225, -9.336, 8.532], [-3.123, -9.343, 8.535], [-6.213, -4.367, 8.518], [-3.113, -4.37, 8.546], [-3.071, -6.844, 10.274], [-3.096, -1.866, 10.278], [-3.12, 0.009, 10.32], [-0.064, 0.008, 10.33], [-6.263, -4.953, 10.32], [-6.21, -6.841, 10.306], [-6.187, -1.872, 10.319], [-3.069, -4.954, 10.376], [-1.534, -2.503, 11.132], [-7.741, -7.478, 11.2], [-4.712, -9.232, 11.205], [-7.815, -9.413, 11.225], [-4.622, -7.27, 11.228], [-4.697, -4.368, 11.211], [-1.539, -4.35, 11.212], [-4.61, -2.438, 11.286], [-4.812, -0.164, 12.926], [-5.03, -4.63, 12.979], [-4.817, -8.975, 12.995], [-2.069, -6.588, 13.38], [-2.08, -2.425, 13.456], [-7.29, -4.53, 13.671], [-4.285, -6.836, 13.719], [-4.288, -2.239, 13.751], [-6.846, -8.342, 13.87], [-0.611, -0.739, 13.888], [-3.203, -4.514, 14.526], [-2.943, -8.58, 14.603], [-2.984, -0.472, 14.625], [-6.228, -2.776, 14.697], [-6.236, -6.314, 14.68], [-4.075, -6.595, 16.075], [-4.09, -2.496, 16.104], [-7.214, -4.543, 16.144], [-7.118, -8.451, 16.156], [-0.914, -0.61, 16.17], [-3.066, -0.501, 16.877], [-3.047, -8.577, 16.878], [-6.187, -6.468, 16.928], [-3.14, -4.55, 16.785], [-6.201, -2.609, 16.946], [-2.14, -6.523, 17.67], [-5.234, -4.534, 17.756], [-2.149, -2.551, 17.665], [-5.204, -0.62, 17.73], [-5.193, -8.464, 17.704], [-3.088, -0.532, 19.183], [-3.083, -8.522, 19.193], [-6.195, -6.506, 19.228], [-3.096, -4.534, 19.133], [-6.198, -2.544, 19.244], [-2.151, -2.548, 19.93], [-5.209, -0.564, 20.012], [-5.222, -8.507, 19.979], [-2.134, -6.506, 19.949], [-5.195, -4.524, 20.035], [-7.363, -8.494, 20.76], [-4.255, -6.536, 20.782], [-7.36, -4.528, 20.725], [-4.249, -2.539, 20.832], [-1.148, -0.564, 20.727], [-2.109, -2.541, 22.209], [-5.201, -0.546, 22.287], [-5.25, -8.552, 22.252], [-8.354, -6.45, 22.235], [-5.194, -4.519, 22.302], [-7.357, -4.466, 23.03], [-4.202, -2.525, 23.179], [-1.15, -0.606, 23.021], [-7.396, -8.438, 23.071], [-4.277, -6.566, 23.093]]}}], "run_times": ["structure search with the learned potential PET-MAD (219 atoms): 1,228 s on 16 vCPUs (AMD EPYC).", "r²SCAN relaxation in our DFT code (219 atoms): 179 s on 16 vCPUs (AMD EPYC).", "r²SCAN single point in our DFT code (219 atoms): 1,098 s on 16 vCPUs (AMD EPYC)."]}